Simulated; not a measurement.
{"formula": "C12H16Cl2N2Si", "space_group": "P-1", "property": "spin–orbit splittings at the band edges", "method": {"name": "r²SCAN with spin–orbit coupling", "program": "dft", "known_error": "In our tests on 11 semiconductors with no atom heavier than tellurium, r²SCAN's split-off energies were typically 5% under the measured ones (in Carrier and Wei, arXiv:cond-mat/0403409), while its gaps are usually too narrow, and its spin splittings have had only one test against measurement (Sakano et al., arXiv:1205.3005)."}, "notes": ["The bands, and so the gap, were made self-consistent with spin–orbit coupling, with no atom moved.", "The crystal has an inversion, which with time reversal keeps every level twofold, so no band's spins are split.", "Coordinates of k are in the reciprocal axes of the conventional cell.", "The remaining notes are on the crystal's structure and ground state.", "In a crystal of molecules, the gap in r²SCAN+rVV10 was typically 35 to 45% narrower than by G₀W₀ in our tests."], "structure": {"cell": {"a": 5.911, "b": 7.277, "c": 8.363, "alpha": 67.12, "beta": 77.63, "gamma": 79.59}, "sites": [["N", "2i", 0.2506, 0.8695, 0.8712], ["H", "2i", 0.0529, 0.93, 0.6789], ["H", "2i", 0.1654, 1.002, 0.1094], ["H", "2i", 0.1741, 0.7016, 0.478], ["H", "2i", 0.2151, 0.3752, 0.0992], ["H", "2i", 0.27, 0.3935, 0.3801], ["H", "2i", 0.3274, 0.9125, 0.3577], ["H", "2i", 0.4655, 0.7977, 0.0568], ["H", "2i", 0.4787, 0.6717, 0.4041], ["Si", "1a", 0, 0, 0], ["C", "2i", 0.2192, 0.8599, 0.7209], ["C", "2i", 0.339, 0.7615, 0.4578], ["C", "2i", 0.3736, 0.3078, 0.1543], ["C", "2i", 0.386, 0.7668, 0.6243], ["C", "2i", 0.4058, 0.3181, 0.3102], ["C", "2i", 0.4503, 0.7872, 0.9338], ["Cl", "2i", 0.0905, 0.3102, 0.8008]], "relaxed_in": "r²SCAN+rVV10", "starting_structure": "a measured one from the Crystallography Open Database"}, "values": {"r²SCAN_gap_without_the_coupling_eV": 3.64, "r²SCAN_gap_with_the_coupling_eV": 3.64, "valence_top_at": "near k = (0.1, −0.25, 0.25)", "conduction_bottom_at": "near k = (0.17, 0.33, 0.67)", "valence_spin_splitting_meV": 0, "valence_spin_splitting_coefficient_α_eV_Å": 0, "conduction_spin_splitting_meV": 0, "conduction_spin_splitting_coefficient_α_eV_Å": 0}, "ground_state": {"method": "r²SCAN+rVV10", "program": "dft", "energy_above_hull_meV_per_atom": 190, "magnetic_order": "none"}, "notes_on_the_results": {"notes": ["Without the coupling, neither edge is a threefold level that lies clear of the other bands, so no split-off energy is given.", "The remaining notes are on the crystal's structure and ground state.", "Its volume ends 6% smaller than in the measured structure from which it began. The calculation leaves out thermal and zero-point expansion."]}, "run_times": {"this_property": ["r²SCAN single point, 2 runs (33 atoms): 8 s (36 k-points) and 10 s (140 k-points) on 16 vCPUs (Intel Xeon).", "r²SCAN single point with band energies, 3 runs (33 atoms, 36 k-points): from 7 s (bands at 15 k-points) to 13 s (bands at 146 k-points) on 16 vCPUs (Intel Xeon), summing to 29 s.", "r²SCAN+SOC single point with band energies (33 atoms, 36 k-points, with a search for the band edges over many further k-points): 31 s on 16 vCPUs (Intel Xeon).", "Together these used 21 vCPU-minutes."]}}